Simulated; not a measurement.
{"formula": "BaZnOTe", "space_group": "P6_3mc", "property": "band gap", "method": {"name": "HSE06, without phonons or spin–orbit coupling, but for the values that name the coupling", "program": "dft", "known_error": "In our tests on 150 semiconductors to which it gave 1 to 4 eV, HSE06 missed the measured gap by 0.3 eV on average, and was up to about 1 eV too narrow in ionic ones."}, "notes": ["The change that spin–orbit coupling makes to the gap is from HSE06 made self-consistent with it.", "In our tests on 16 gaps under 4 eV, HSE06 with the coupling was 0.2 eV narrower than measured on average, and it can be 1 eV narrower in an ionic crystal."], "structure": {"cell": {"a": 4.306, "c": 12.624}, "sites": [["Ba", "2b", "1/3", "2/3", 0], ["Zn", "2b", "1/3", "2/3", 0.3008], ["O", "2b", "1/3", "2/3", 0.4503], ["Te", "2a", 0, 0, 0.2207]], "relaxed_in": "r²SCAN+rVV10", "starting_structure": "a calculated one from the Open Quantum Materials Database"}, "values": {"band_gap_eV": 2.81, "gap_type": "direct", "valence_top_at": "Γ", "conduction_bottom_at": "Γ", "least_direct_gap_eV": 2.81, "band_gap_with_spin_orbit_eV": 2.53, "least_direct_gap_with_spin_orbit_eV": 2.53}, "ground_state": {"method": "r²SCAN+rVV10", "program": "dft", "energy_above_hull_meV_per_atom": 48, "band_gap_eV": 2.38, "band_gap_with_spin_orbit_eV": 2.13, "magnetic_order": "none"}, "notes_on_the_results": {"notes": ["The remaining notes are on the crystal's structure and ground state.", "The crystal's relaxation began in space group Cmc2_1 with 8 atoms in the primitive cell, and ended within 0.03 Å of the higher symmetry of space group P6_3mc.", "Another structure of this formula, one from Alexandria in space group P6_3mc too but with its atoms arranged differently, lies 14 meV per atom below the crystal."]}, "run_times": {"this_property": ["HSE06 single point with band energies (8 atoms, 42 k-points, bands at 4 k-points): 17 s on 16 vCPUs (AMD EPYC).", "HSE06 single point (8 atoms, 32 k-points): 11 s on 16 vCPUs (AMD EPYC).", "HSE06+SOC single point (8 atoms, 32 k-points): 51 s on 16 vCPUs (AMD EPYC).", "Together these used 21 vCPU-minutes."]}}